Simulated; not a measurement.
{"formula": "FrAmBr6", "space_group": "R-3m", "property": "band gap", "method": {"name": "HSE06, without phonons or spin–orbit coupling", "program": "our DFT code", "known_error": "We have no test on such magnets, and in our tests on four magnetic dioxides of actinides HSE06 missed the measured gap by 0.3 eV on average."}, "notes": ["Whether the gap is direct is judged in the zone of the magnetic cell, which is twice as large as the crystal's primitive cell and folds its bands.", "With americium this gap may depend on the code: in our one test, of its diiodide, VASP's was 0.4 eV narrower than our DFT code's.", "HSE06 with spin–orbit coupling isn't set up here for magnets.", "Spin–orbit coupling, which is left out, splits a partly filled f shell, and may change this gap markedly.", "The remaining notes are on the crystal's structure and ground state.", "Nearly all the compounds of Am and Fr from which the hull is built are copies of like elements' compounds, so a missing competing phase is likelier than usual.", "A partly filled 5f shell has several states in r²SCAN, and a calculation can end in one that is up to 0.1 eV per atom above the lowest, with another gap and another ranking of the magnetic orders. In our tests against measurement, r²SCAN bound trivalent americium too weakly, by about 0.8 eV for each Am atom, and tetravalent by 0.4. So it can make americium divalent where it really isn't.", "The ground state's moments on americium are the spins alone, without the orbital moments that spin–orbit coupling brings. In trivalent americium, the usual kind, the orbital moment cancels the spin, so americium may really have no moment.", "r²SCAN puts the filled 5f levels of americium too high and the empty ones too low, so the real gap may be much wider than r²SCAN's, as it was by 1.5 to 2 eV in our tests of three dioxides.", "The ground state's two gaps alone don't show whether spin–orbit coupling has inverted the bands.", "r²SCAN+rVV10 can choose the wrong magnetic order, or give one to a crystal that really has none."], "caution": "The crystal's structure or ground state is in some doubt; see the notes after the results.", "structure": {"cell": {"a": 10.439, "c": 9.413}, "sites": [["Fr", "3a", 0, 0, 0], ["Am", "3b", 0, 0, 0.5], ["Br", "18h", 0.1215, 0.8785, 0.6664]], "relaxed_in": "r²SCAN+rVV10", "starting_structure": "a guess, made by putting other elements into another crystal's structure, with its cell estimated from like compounds, by learned potentials and a fit to DFT's volumes"}, "values": {"band_gap_eV": 0.66, "gap_type": "indirect", "least_direct_gap_eV": 0.82, "band_gap_with_spin_orbit_eV": null}, "ground_state": {"method": "r²SCAN+rVV10", "program": "our DFT code", "energy_above_hull_meV_per_atom": 134, "band_gap_eV": 0.12, "band_gap_with_spin_orbit_eV": 0.2, "magnetic_order": "antiferromagnetic"}, "notes_on_the_results": {"notes": ["The remaining notes are on the crystal's structure and ground state.", "In its magnetic order, a distortion strains the crystal by up to 0.8% and shifts atoms by up to 0.04 Å, which is averaged out in the structure that is given."]}, "run_times": {"this_property": ["Our DFT code, HSE06 single point with band energies, 4 runs (16 atoms, 8 k-points, spin-polarised): from 6.8 min (bands at 6 k-points) to 13 min (bands at 11 k-points) on 32 vCPUs (Intel Xeon), summing to 36 min.", "Our DFT code, PBEsol+U single point, 3 runs (16 atoms, 6 k-points, spin-polarised): 26 to 51 s each on 4 vCPUs (Intel Xeon), summing to 1.7 min.", "Our DFT code, PBEsol+U search for the lowest filling of the orbitals (16 atoms, 6 k-points, spin-polarised, light settings): 2.7 min on 4 vCPUs (Intel Xeon).", "Together these used 19 vCPU-hours."]}}